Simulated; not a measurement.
{"title": "The residual resistivity of W (bcc) with Re on sites of W, 6.0 for each 100 of all its sites", "composition, at.%": {"W": 94.0, "Re": 6.0}, "the perfect crystal": "W (bcc), Im-3m (229)", "series": ["The residual resistivity of W (bcc) with Re on sites of W", "The residual resistivity of W (bcc) with defects, about 6 for each 100 of all the crystal's sites", "The residual resistivity of metals with Re on sites of the host, about 6 for each 100 of all the crystal's sites"], "method": "The Kubo–Greenwood formula, summed by our own script on the levels and velocities of plane-wave PAW DFT in VASP 6.6.1, in r²SCAN, PBEsol and LDA, all on structures that PBEsol relaxed at 400 eV on 2×2×2 k-points. Each method has one self-consistent run on each cell, on 8 other inequivalent k-points, at 400 eV, with a Gaussian smearing of 0.1 eV and the PBE PAW datasets W and Re. The runs have no spin, and no moments were tried. A periodic cell conducts perfectly by itself, so each one's conductivity, as a mean over directions, was summed with an added scattering rate η of 0.1 to 0.5 eV (a Lorentzian's half width), and fitted to 1/(ρ + aη) + cη. The result is the cells' mean ρ, and the extrapolation is our own. The atoms are at rest, so it leaves out phonons, as well as grain boundaries, surfaces, spin–orbit coupling and localisation beyond the cell.", "structures found by": "Three supercells of different shapes each had 200 W sites. In each, 12 random W atoms were replaced by Re. Each cell was shaken and relaxed on the learned potential PET-MAD, and PBEsol then relaxed its atoms and its cell. The disorder is frozen in, and wasn't annealed. We didn't calculate whether the crystal would hold so much, or would hold it in this form, so a real film may instead have other defects, clusters or a second phase.", "our tests": "We compared about 680 of our results with about 3 defects for each 100 sites, in PBEsol, with the dilute limit by another method and program, which they needn't match exactly. In hosts with ample carriers, about 530 defects with no spin gave a median of 0.99 times that limit, with four fifths between 0.78 and 1.22 times, and all between 0.3 and 2.5. Another 70 weak scatterers, whose limit is under 5 µΩ·cm, gave 0.8 to 2.3 times, and 34 that were run with spin 0.2 to 1.9. In semimetals and other hosts with few carriers, 46 gave 0.1 to 3.3 times. That leaves out the cases that we call unresolved and ten whose guests lay in another place, and no larger amount was compared. The functionals share these errors, so their spread is no bound on them.", "lab check": "This method narrowly passed its lab check on crystals. r²SCAN (or PBEsol, for three with moments) was off by a factor of 1.32 on average, where our limit for passing is 1.35, against the measured residual resistivities of 21 crystals with 2 to 26% of vacancies or solutes. It gave 0.6 to 1.3 times the measured value, but 3.5 times for one nitride whose perfect crystal is unstable. It put in the right order all ten pairs that differ only in amount, and whose measured values differ by over 20%. None had interstitials or exchanged atoms, and none was of NiAl, TiN, Ru, Mo, Rh or Ir.", "doubts": ["Spin–orbit coupling, which these values lack, raised the resistivity of a lone defect of their sort by 20% in our other runs."], "results": {"r²SCAN": {"the residual resistivity, in µΩ·cm": 3.3, "the same from each cell alone, µΩ·cm": [4.0, 3.1, 2.9], "the same from η of 0.2 to 0.6 eV, µΩ·cm": 4.0, "the same for the perfect crystal, which should give zero, µΩ·cm": 0.1, "states at the Fermi level, per eV and atom": 0.49, "the perfect crystal's states there": 0.4}, "PBEsol": {"the residual resistivity, in µΩ·cm": 2.9, "the same from each cell alone, µΩ·cm": [3.0, 3.1, 2.6], "the same from η of 0.2 to 0.6 eV, µΩ·cm": 3.5, "the same for the perfect crystal, which should give zero, µΩ·cm": 0.1, "states at the Fermi level, per eV and atom": 0.56, "the perfect crystal's states there": 0.44}, "LDA": {"the residual resistivity, in µΩ·cm": 2.7, "the same from each cell alone, µΩ·cm": [2.7, 3.0, 2.4], "the same from η of 0.2 to 0.6 eV, µΩ·cm": 3.2, "the same for the perfect crystal, which should give zero, µΩ·cm": 0.1, "states at the Fermi level, per eV and atom": 0.58, "the perfect crystal's states there": 0.45}}, "the methods' range, as % of their mean": 20, "the resistivity over the number of defects for each 100 of all the sites, µΩ·cm": {"r²SCAN": 0.55, "PBEsol": 0.48, "LDA": 0.45}, "each element's rough share of the states at the Fermi level within the atoms' spheres, in r²SCAN, %": {"W": 92, "Re": 8}, "the relaxed cells, in PBEsol": {"density, g/cm³": 19.7, "the perfect crystal's density, g/cm³": 19.7, "swelling over the perfect crystal with as many sites, % by volume (unsure by 0.5 points or more)": -0.4, "the largest principal strain of any cell against the perfect crystal, at equal volumes, % (unsure by up to 2 points)": 0.2, "rms move of the atoms from their sites, Å": 0.01, "shortest and typical distance from an atom of the first element to the nearest of the second, Å": {"Re–Re": [2.74, 3.21], "Re–W": [2.7, 2.71], "W–W": [2.69, 2.71]}}, "the first cell": {"vectors, Å": [[-3.139, -6.276, -12.556], [3.139, -12.555, 6.28], [-14.14, -1.571, 4.713]], "atoms, Å": [["W", -9.43, -18.84, -3.14], ["W", -7.85, -17.26, -4.7], ["W", -6.28, -15.69, -6.28], ["W", -6.29, -18.83, -3.14], ["W", -3.14, -15.69, -6.29], ["W", -1.57, -14.12, -7.84], ["W", -1.58, -17.27, -4.71], ["W", -14.14, -14.13, -4.71], ["W", -12.57, -12.56, -6.28], ["W", -14.14, -17.26, -1.57], ["W", -12.57, -15.7, -3.14], ["W", -10.99, -14.13, -4.71], ["W", -9.43, -12.56, -6.28], ["W", -7.86, -10.99, -7.85], ["W", -6.28, -9.41, -9.42], ["W", -4.71, -7.85, -10.99], ["W", -12.57, -18.83, 0.0], ["W", -11.0, -17.27, -1.56], ["W", -9.43, -15.69, -3.13], ["W", -7.85, -14.13, -4.72], ["W", -6.28, -12.55, -6.28], ["W", -4.72, -10.99, -7.86], ["W", -3.14, -9.42, -9.42], ["W", -7.86, -17.26, -1.56], ["W", -6.28, -15.7, -3.14], ["W", -4.71, -14.13, -4.71], ["W", -3.14, -12.56, -6.28], ["W", -1.57, -10.99, -7.85], ["W", -4.72, -17.26, -1.57], ["W", -3.14, -15.7, -3.14], ["W", -1.57, -14.13, -4.7], ["W", 0.0, -15.69, -3.14], ["W", -15.71, -9.42, -6.27], ["W", -14.14, -7.86, -7.84], ["W", -14.14, -10.99, -4.71], ["W", -12.57, -9.42, -6.28], ["W", -11.0, -7.85, -7.84], ["W", -14.14, -14.12, -1.56], ["W", -12.57, -12.56, -3.14], ["W", -11.0, -10.98, -4.7], ["W", -9.43, -9.42, -6.27], ["W", -7.86, -7.85, -7.85], ["W", -6.28, -6.28, -9.42], ["W", -12.57, -15.7, 0.01], ["W", -11.0, -14.12, -1.56], ["W", -9.43, -12.55, -3.13], ["W", -7.86, -10.99, -4.71], ["W", -6.28, -9.42, -6.28], ["W", -4.71, -7.85, -7.85], ["W", -3.14, -6.28, -9.41], ["W", -10.99, -17.27, 1.57], ["W", -9.43, -15.69, 0.01], ["W", -7.85, -14.12, -1.57], ["W", -6.28, -12.56, -3.14], ["W", -4.71, -10.99, -4.71], ["W", -3.14, -9.41, -6.28], ["W", -15.71, -9.42, -3.13], ["W", -6.28, -15.69, 0.0], ["W", -4.7, -14.12, -1.57], ["W", -3.14, -12.56, -3.14], ["W", -1.57, -10.99, -4.7], ["W", -3.14, -15.69, 0.0], ["W", 0.0, -12.55, -3.12], ["W", 0.0, -15.68, 0.0], ["W", -14.14, -7.85, -4.71], ["W", -12.57, -6.28, -6.27], ["W", -14.14, -10.99, -1.57], ["W", -12.57, -9.42, -3.14], ["W", -11.0, -7.84, -4.7], ["W", -9.43, -6.28, -6.27], ["W", -12.56, -12.55, 0.01], ["W", -11.0, -10.98, -1.56], ["W", -9.42, -9.41, -3.12], ["W", -7.86, -7.85, -4.7], ["W", -6.28, -6.27, -6.28], ["W", -4.71, -4.7, -7.85], ["W", -12.58, -15.69, 3.15], ["W", -11.0, -14.13, 1.58], ["W", -9.43, -12.54, 0.01], ["W", -7.86, -10.99, -1.57], ["W", -6.29, -9.42, -3.14], ["W", -4.71, -7.85, -4.71], ["W", -3.14, -6.27, -6.27], ["W", -9.44, -15.69, 3.15], ["W", -7.86, -14.13, 1.57], ["W", -6.28, -12.55, 0.0], ["W", -4.71, -10.99, -1.57], ["W", -3.14, -9.41, -3.14], ["W", -1.56, -7.84, -4.7], ["W", -6.29, -15.7, 3.15], ["W", -4.72, -14.12, 1.57], ["W", -3.13, -12.56, 0.0], ["W", -1.57, -10.99, -1.56], ["W", 0.0, -9.42, -3.13], ["W", -1.57, -14.12, 1.56], ["W", 1.57, -14.12, 1.57], ["W", -15.71, -6.27, -3.13], ["W", -14.14, -7.85, -1.56], ["W", -12.57, -6.28, -3.13], ["W", -12.56, -9.42, 0.0], ["W", -11.0, -7.84, -1.57], ["W", -9.42, -6.28, -3.13], ["W", -7.86, -4.71, -4.71], ["W", -12.57, -12.56, 3.15], ["W", -11.0, -10.98, 1.58], ["W", -7.85, -7.85, -1.56], ["W", -6.28, -6.28, -3.14], ["W", -4.71, -4.7, -4.71], ["W", -11.01, -14.12, 4.71], ["W", -9.43, -12.55, 3.15], ["W", -7.86, -10.99, 1.57], ["W", -6.29, -9.41, 0.0], ["W", -4.71, -7.85, -1.56], ["W", -3.14, -6.27, -3.14], ["W", -1.57, -4.71, -4.69], ["W", -9.43, -15.69, 6.28], ["W", -7.86, -14.13, 4.71], ["W", -6.28, -12.56, 3.15], ["W", -4.71, -10.98, 1.57], ["W", -3.14, -9.42, 0.0], ["W", -1.57, -7.84, -1.56], ["W", -4.72, -14.12, 4.71], ["W", -3.14, -12.55, 3.14], ["W", -1.57, -10.98, 1.57], ["W", 0.0, -9.42, 0.01], ["W", -1.57, -14.12, 4.71], ["W", 0.0, -12.54, 3.13], ["W", -12.56, -12.56, 6.29], ["W", -14.14, -4.71, -1.56], ["W", -14.14, -7.85, 1.58], ["W", -12.56, -6.28, 0.01], ["W", -11.0, -4.71, -1.57], ["W", -12.57, -9.42, 3.14], ["W", -11.0, -7.84, 1.57], ["W", -7.85, -4.71, -1.57], ["W", -6.28, -3.14, -3.14], ["W", -11.0, -10.98, 4.71], ["W", -9.42, -9.42, 3.13], ["W", -7.85, -7.85, 1.57], ["W", -6.29, -6.28, 0.0], ["W", -4.7, -4.71, -1.57], ["W", -3.14, -3.13, -3.14], ["W", -11.01, -14.12, 7.85], ["W", -7.86, -10.99, 4.71], ["W", -6.28, -9.42, 3.14], ["W", -4.72, -7.85, 1.58], ["W", -3.15, -6.28, 0.0], ["W", -7.86, -14.13, 7.85], ["W", -6.29, -12.56, 6.28], ["W", -4.72, -10.98, 4.71], ["W", -3.13, -9.41, 3.14], ["W", -1.57, -7.84, 1.57], ["W", 0.0, -6.28, 0.0], ["W", -3.15, -12.56, 6.28], ["W", -1.58, -10.98, 4.72], ["W", -0.01, -12.56, 6.27], ["W", 1.57, -10.99, 4.71], ["W", -14.14, -4.71, 1.58], ["W", -12.58, -6.28, 3.14], ["W", -11.0, -4.71, 1.58], ["W", -9.43, -3.15, 0.0], ["W", -12.57, -9.42, 6.29], ["W", -11.0, -7.84, 4.71], ["W", -9.43, -6.28, 3.13], ["W", -7.85, -4.71, 1.57], ["W", -6.28, -3.14, 0.0], ["W", -11.01, -10.98, 7.85], ["W", -9.43, -9.42, 6.28], ["W", -7.85, -7.85, 4.71], ["W", -6.29, -6.28, 3.14], ["W", -4.7, -4.71, 1.57], ["W", -3.14, -3.14, 0.0], ["W", -1.57, -1.58, -1.57], ["W", -9.43, -12.56, 9.41], ["W", -7.86, -10.99, 7.85], ["W", -6.29, -9.42, 6.28], ["W", -3.14, -6.28, 3.14], ["W", 0.01, -3.14, 0.0], ["W", -1.58, -7.85, 4.71], ["W", 0.0, -6.29, 3.14], ["W", -12.57, -3.14, 3.14], ["W", -12.58, -6.28, 6.28], ["W", -9.43, -3.15, 3.14], ["W", -7.85, -1.57, 1.57], ["W", -7.86, -4.71, 4.71], ["W", -6.28, -3.14, 3.14], ["W", -4.71, -1.56, 1.57], ["W", 0.0, -0.01, 0.0], ["Re", -4.72, -17.26, -4.71], ["Re", -7.86, -17.26, 1.58], ["Re", -1.58, -14.13, -1.57], ["Re", 0.01, -12.54, 0.01], ["Re", -9.43, -9.41, 0.0], ["Re", -9.43, -6.29, 0.01], ["Re", -9.43, -12.56, 6.28], ["Re", -1.57, -4.71, -1.56], ["Re", 0.0, -9.42, 3.14], ["Re", -4.72, -7.85, 4.71], ["Re", -1.57, -4.71, 1.56], ["Re", -11.0, -4.71, 4.71]]}, "run_times": ["relaxations with the learned potential PET-MAD, and not DFT, 4 runs (200 atoms): 16 to 24 s each on 4 vCPUs (AMD EPYC).", "PBEsol relaxation, in VASP, 4 runs (200 atoms): 775 to 2,389 s each on 32 vCPUs (AMD EPYC, Intel Xeon).", "r²SCAN single point with optical matrix elements, in VASP, 6 runs (200 atoms): 2,029 to 4,561 s each on 32 vCPUs (AMD EPYC).", "PBEsol single point with optical matrix elements, in VASP, 6 runs (200 atoms): 1,462 to 3,720 s each on 32 vCPUs (AMD EPYC, Intel Xeon).", "LDA single point with optical matrix elements, in VASP, 6 runs (200 atoms): 1,051 to 3,428 s each on 32 vCPUs (AMD EPYC, Intel Xeon)."]}